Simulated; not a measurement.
{"material": "amorphous Ca₀.₇Si₀.₃O₁.₃ on Ga₂AsP", "family": "amorphous insulators on silicon, germanium and other cubic channels", "design": {"channel": "Ga2AsP", "host": "Ca", "guest": "Si", "share": 0.3, "nitrogen": 0}, "what": "one periodic stack of amorphous Ca₀.₇Si₀.₃O₁.₃ and Ga₂AsP(001), with two interfaces", "formula": "Ca42Ga48As20O90P20Si18", "method": "A stack is periodic, with two abrupt interfaces on Ga₂AsP(001), and has no native oxide, interlayer, hydrogen or fixed charge. Both of the channel's faces end in Ga. The insulator has just enough extra anions to take the electrons of the faces' cut bonds. The channel is an unstrained, ordered cell of eight atoms, and not a random alloy. The insulator was melted and quenched between the faces by the learned potential PET-MAD, with every mass set to 25 u, under restraints that keep the channel whole, its back bonds free of anions, the anions apart and the film unpolarised. Then r²SCAN relaxed it for up to about eight steps at one k-point, with the channel's inner planes held, and lined up the two sides by the potentials at their atoms. The insulator's edges are medians over 6 cells of the glass alone, which PET-MAD quenched and r²SCAN relaxed. They are from PBE0 with 1/ε∞ of exact exchange, in one snapshot of PET-MAD's zero-point and 300 K vibrations. The channel's edges are HSE06's at r²SCAN's lattice, with the valence edge raised as spin–orbit coupling raises r²SCAN's. The code is our DFT code, but for the channel's lattice and spin–orbit shift and the glass's ε∞, which are VASP's.", "check_against_measurements": {"summary": "This method failed its check, against internal photoemission from one group on 12 channels and photoemission from seven groups on silicon. Between channels, a change in the insulator's conduction edge over the channel's valence edge was 0.68 eV off (root mean square), where 0.5 was allowed and predicting no change gives 0.70. A change of insulator was 0.69 eV off for electrons, against 0.64, and 0.87 for holes, against 0.92. Without silica, both were about twice as far off as predicting no change. Against internal photoemission, the conduction edges of insulators other than silica lay 0.5 eV too low on silicon, on average, and 0.5 eV too high on germanium. Barriers for holes were 0.7 eV too high on average, and Al₂O₃'s and HfO₂'s on silicon 0.9 to 2.3 eV too high. Nine of the alloy channels weren't compared, SiGe among them. The channel's gap, which the barrier for electrons subtracts, is unchecked, as are the density, the permittivity and the bonds.", "properties": {}}, "caveats": ["The potential feels no long-range field, and it sets where the ions near the interface end up, and so the interface's dipole. Melting eight pairs again in r²SCAN moved their mean barriers by up to 0.7 eV, and the standard errors leave that out.", "A stack has a gap if r²SCAN gives it over 0.3 eV at its one k-point. The others are averaged in, and the mean is unsound if they are the majority.", "By our own rule, a cell is partly crystallised if its cations' strongest Bragg peak is over half a perfect crystal's. Glassy ones have 0.15 to 0.4 of it, and some lie between.", "The hybrid's gaps of these glasses can miss those of real films by about 2 eV either way. Silica's is 9.9 eV against a measured 8.9 (Afanas'ev and Stesmans, 2000)."], "this_stack": {"electron_barrier_ev": 1.624, "hole_barrier_ev": 2.899, "r2scan_gap_at_one_k_point_ev": 2.077}, "mean_of_all_stacks": {"electron_barrier_ev": 1.758, "hole_barrier_ev": 2.765, "percent_with_a_gap": 100.0}, "partly_crystallised": false, "strongest_bragg_peak_of_the_cations": 0.145, "mean_atom_of_the_channel_faces": {"bonds_to_insulator_anions": 2.0, "bonds_to_insulator_cations": 0.0, "bonds_along_the_face": 0.0, "share_with_under_four_bonds": 0.0}, "largest_force_left_ev_angstrom": 0.269, "quench_ps": 13.8, "structure_from_learned_potential": {"lattice_angstrom": [[11.115, 0.0, 0.0], [0.0, 11.115, 0.0], [0.0, 0.0, 34.686]], "sites_fractional": [["Ga", 0.0356, 0.0147, 0.3996], ["Ga", 0.2208, 0.2551, 0.3958], ["Ga", 0.0247, 0.5166, 0.3954], ["Ga", 0.2423, 0.7345, 0.3946], ["Ga", 0.4388, 0.9765, 0.4047], ["Ga", 0.8066, 0.297, 0.4043], ["Ga", 0.5573, 0.502, 0.4085], ["Ga", 0.7183, 0.7522, 0.3992], ["P", 0.1204, 0.3821, 0.3542], ["As", 0.3691, 0.1334, 0.3619], ["P", 0.1307, 0.8749, 0.3577], ["As", 0.3873, 0.6029, 0.3648], ["P", 0.6487, 0.3782, 0.3627], ["As", 0.878, 0.1245, 0.3651], ["P", 0.6014, 0.8826, 0.3623], ["As", 0.8737, 0.6399, 0.3626], ["Ga", 0.9983, 0.2451, 0.3199], ["Ga", 0.249, 0.0035, 0.3193], ["Ga", 0.0039, 0.7546, 0.32], ["Ga", 0.2524, 0.5029, 0.3196], ["Ga", 0.5109, 0.2531, 0.3224], ["Ga", 0.7402, 0.0009, 0.3233], ["Ga", 0.4992, 0.744, 0.3221], ["Ga", 0.7531, 0.5086, 0.3205], ["P", 0.125, 0.125, 0.2804], ["As", 0.375, 0.375, 0.2804], ["P", 0.125, 0.625, 0.2804], ["As", 0.375, 0.875, 0.2804], ["P", 0.625, 0.125, 0.2804], ["As", 0.875, 0.375, 0.2804], ["P", 0.625, 0.625, 0.2804], ["As", 0.875, 0.875, 0.2804], ["Ga", 0.0044, 0.0, 0.2403], ["Ga", 0.2456, 0.25, 0.2403], ["Ga", 0.0044, 0.5, 0.2403], ["Ga", 0.2456, 0.75, 0.2403], ["Ga", 0.5044, 0.0, 0.2403], ["Ga", 0.7456, 0.25, 0.2403], ["Ga", 0.5044, 0.5, 0.2403], ["Ga", 0.7456, 0.75, 0.2403], ["P", 0.125, 0.375, 0.2003], ["As", 0.375, 0.125, 0.2003], ["P", 0.125, 0.875, 0.2003], ["As", 0.375, 0.625, 0.2003], ["P", 0.625, 0.375, 0.2003], ["As", 0.875, 0.125, 0.2003], ["P", 0.625, 0.875, 0.2003], ["As", 0.875, 0.625, 0.2003], ["Ga", 0.0044, 0.25, 0.1602], ["Ga", 0.2456, 0.0, 0.1602], ["Ga", 0.0044, 0.75, 0.1602], ["Ga", 0.2456, 0.5, 0.1602], ["Ga", 0.5044, 0.25, 0.1602], ["Ga", 0.7456, 0.0, 0.1602], ["Ga", 0.5044, 0.75, 0.1602], ["Ga", 0.7456, 0.5, 0.1602], ["P", 0.125, 0.125, 0.1202], ["As", 0.375, 0.375, 0.1202], ["P", 0.125, 0.625, 0.1202], ["As", 0.375, 0.875, 0.1202], ["P", 0.625, 0.125, 0.1202], ["As", 0.875, 0.375, 0.1202], ["P", 0.625, 0.625, 0.1202], ["As", 0.875, 0.875, 0.1202], ["Ga", 0.0065, 0.9948, 0.0798], ["Ga", 0.2482, 0.2473, 0.0795], ["Ga", 0.004, 0.496, 0.0794], ["Ga", 0.2553, 0.7413, 0.0803], ["Ga", 0.5034, 0.0013, 0.0795], ["Ga", 0.7498, 0.2483, 0.079], ["Ga", 0.5049, 0.4986, 0.0796], ["Ga", 0.7488, 0.7509, 0.0799], ["P", 0.1212, 0.3612, 0.0394], ["As", 0.3777, 0.1266, 0.0363], ["P", 0.1353, 0.8649, 0.0415], ["As", 0.3755, 0.6135, 0.0366], ["P", 0.6258, 0.3752, 0.0395], ["As", 0.8763, 0.1162, 0.0391], ["P", 0.6249, 0.8778, 0.0403], ["As", 0.8813, 0.6284, 0.0401], ["Ga", 0.0222, 0.2164, 0.9984], ["Ga", 0.233, 0.0025, 0.0015], ["Ga", 0.0489, 0.7188, 0.0007], ["Ga", 0.2377, 0.482, 0.9982], ["Ga", 0.5204, 0.241, 0.9966], ["Ga", 0.729, 0.0131, 0.9981], ["Ga", 0.5226, 0.7353, 0.0023], ["Ga", 0.7322, 0.519, 0.0024], ["O", 0.2768, 0.3807, 0.9569], ["Ca", 0.5723, 0.325, 0.7378], ["O", 0.569, 0.8065, 0.521], ["Ca", 0.1435, 0.5712, 0.5947], ["O", 0.8028, 0.4787, 0.9568], ["Ca", 0.1495, 0.8133, 0.4799], ["O", 0.1675, 0.3084, 0.6687], ["O", 0.2062, 0.8417, 0.8373], ["Si", 0.8876, 0.4895, 0.6244], ["O", 0.1331, 0.6248, 0.4229], ["O", 0.1292, 0.0019, 0.7101], ["Si", 0.5941, 0.4651, 0.8109], ["O", 0.3543, 0.2855, 0.5849], ["Ca", 0.0302, 0.9541, 0.6526], ["O", 0.9235, 0.4072, 0.4239], ["Ca", 0.5313, 0.2077, 0.569], ["O", 0.0047, 0.9204, 0.4422], ["Ca", 0.6936, 0.3505, 0.6581], ["O", 0.9885, 0.7854, 0.9586], ["Ca", 0.823, 0.8375, 0.7826], ["O", 0.0098, 0.836, 0.595], ["Ca", 0.4944, 0.703, 0.7898], ["Ca", 0.5718, 0.9383, 0.7254], ["Ca", 0.0148, 0.2406, 0.6238], ["Ca", 0.3754, 0.3541, 0.6495], ["O", 0.6367, 0.6384, 0.9798], ["O", 0.0023, 0.4003, 0.7969], ["Ca", 0.7192, 0.0055, 0.6372], ["Ca", 0.8918, 0.555, 0.4753], ["Ca", 0.724, 0.2997, 0.9425], ["Ca", 0.9323, 0.4452, 0.7361], ["O", 0.9158, 0.6379, 0.8944], ["O", 0.3026, 0.4995, 0.5481], ["O", 0.7336, 0.8971, 0.5766], ["O", 0.4864, 0.0714, 0.7804], ["O", 0.584, 0.2489, 0.5071], ["O", 0.5138, 0.8118, 0.5935], ["Ca", 0.6321, 0.6011, 0.7039], ["O", 0.0126, 0.2478, 0.7402], ["Si", 0.0909, 0.8803, 0.7329], ["O", 0.9536, 0.2677, 0.9518], ["Ca", 0.3044, 0.618, 0.7238], ["Ca", 0.4831, 0.7729, 0.4637], ["O", 0.7183, 0.4016, 0.8253], ["O", 0.7681, 0.846, 0.4395], ["O", 0.9688, 0.3609, 0.8846], ["Si", 0.8388, 0.8212, 0.7015], ["O", 0.1295, 0.4957, 0.7185], ["O", 0.3671, 0.8285, 0.894], ["O", 0.6312, 0.1437, 0.7018], ["Ca", 0.5402, 0.6654, 0.9019], ["O", 0.8944, 0.1008, 0.6514], ["O", 0.6419, 0.0458, 0.8382], ["O", 0.7965, 0.708, 0.7271], ["Si", 0.1497, 0.8668, 0.5821], ["O", 0.4792, 0.7436, 0.7067], ["O", 0.0, 0.1643, 0.5589], ["O", 0.3147, 0.6099, 0.7913], ["Ca", 0.41, 0.2369, 0.468], ["O", 0.1224, 0.584, 0.9794], ["Si", 0.4121, 0.9053, 0.9328], ["Ca", 0.6868, 0.9859, 0.9002], ["O", 0.1949, 0.7801, 0.7361], ["O", 0.5273, 0.4344, 0.6844], ["O", 0.851, 0.3543, 0.6109], ["Si", 0.2628, 0.3612, 0.5568], ["O", 0.5548, 0.0233, 0.5508], ["O", 0.2896, 0.9543, 0.9534], ["Si", 0.6633, 0.3399, 0.4795], ["O", 0.0531, 0.1274, 0.8954], ["O", 0.3158, 0.6979, 0.4907], ["Ca", 0.2499, 0.1424, 0.9184], ["Ca", 0.3959, 0.6911, 0.5495], ["Ca", 0.9383, 0.3684, 0.5474], ["O", 0.1217, 0.1413, 0.4206], ["Ca", 0.0831, 0.2756, 0.4704], ["O", 0.2562, 0.2742, 0.5175], ["O", 0.6509, 0.1504, 0.9804], ["O", 0.9255, 0.8848, 0.8716], ["O", 0.8724, 0.6977, 0.8249], ["Ca", 0.1427, 0.7127, 0.7964], ["O", 0.6032, 0.5257, 0.7677], ["O", 0.1199, 0.0993, 0.9768], ["O", 0.5631, 0.2042, 0.6326], ["O", 0.3462, 0.3016, 0.8878], ["O", 0.5444, 0.5727, 0.8395], ["Si", 0.8623, 0.7509, 0.8692], ["O", 0.9507, 0.1641, 0.8094], ["Ca", 0.6505, 0.0501, 0.4867], ["Si", 0.0398, 0.2602, 0.7871], ["O", 0.0454, 0.4523, 0.4979], ["O", 0.7602, 0.4208, 0.5022], ["O", 0.3979, 0.1928, 0.691], ["Si", 0.3878, 0.3841, 0.9252], ["O", 0.617, 0.6459, 0.4263], ["O", 0.7762, 0.555, 0.6449], ["O", 0.4811, 0.7972, 0.9549], ["Ca", 0.8919, 0.4945, 0.8424], ["O", 0.5111, 0.9906, 0.6625], ["Ca", 0.3537, 0.486, 0.843], ["O", 0.7869, 0.9411, 0.9549], ["O", 0.7715, 0.3452, 0.7166], ["O", 0.0071, 0.4751, 0.653], ["Ca", 0.801, 0.7299, 0.95], ["O", 0.9354, 0.5616, 0.5865], ["O", 0.0262, 0.8922, 0.7749], ["O", 0.4128, 0.5162, 0.9082], ["O", 0.2882, 0.0429, 0.8615], ["O", 0.1436, 0.9211, 0.5378], ["O", 0.7237, 0.7709, 0.8876], ["O", 0.2585, 0.3401, 0.4399], ["O", 0.4878, 0.3601, 0.8077], ["O", 0.4959, 0.0131, 0.9199], ["Ca", 0.4073, 0.8283, 0.6477], ["Si", 0.8847, 0.8733, 0.4664], ["Ca", 0.9212, 0.9811, 0.5512], ["Ca", 0.2036, 0.1849, 0.7221], ["O", 0.8164, 0.1788, 0.8967], ["Ca", 0.8246, 0.7316, 0.6023], ["Si", 0.323, 0.9025, 0.8552], ["O", 0.2437, 0.5277, 0.6524], ["O", 0.8007, 0.83, 0.6567], ["O", 0.3357, 0.8504, 0.4222], ["O", 0.2389, 0.7522, 0.5875], ["Ca", 0.194, 0.1156, 0.5593], ["O", 0.5526, 0.4082, 0.4543], ["O", 0.9882, 0.8233, 0.7016], ["Si", 0.9547, 0.2312, 0.9049], ["Ca", 0.7702, 0.2063, 0.8335], ["Si", 0.517, 0.1346, 0.6722], ["Ca", 0.2325, 0.5162, 0.4784], ["Si", 0.5523, 0.9772, 0.8089], ["O", 0.9392, 0.756, 0.4885], ["O", 0.7319, 0.2459, 0.4495], ["Si", 0.5919, 0.8841, 0.5606], ["O", 0.1335, 0.3667, 0.5794], ["O", 0.1915, 0.979, 0.61], ["O", 0.505, 0.3238, 0.9486], ["Si", 0.1395, 0.4513, 0.675], ["O", 0.7887, 0.9432, 0.7227], ["O", 0.6222, 0.8718, 0.7848], ["O", 0.8406, 0.9822, 0.4941], ["Ca", 0.3682, 0.1939, 0.8238], ["Ca", 0.0685, 0.0077, 0.8354], ["O", 0.1827, 0.2205, 0.7926], ["Ca", 0.9833, 0.9622, 0.9345], ["O", 0.4847, 0.039, 0.4511], ["Ca", 0.9917, 0.497, 0.9353], ["Ca", 0.8468, 0.1497, 0.715], ["O", 0.4457, 0.8892, 0.8284]]}, "structure_after_r2scan": {"lattice_angstrom": [[11.115, 0.0, 0.0], [0.0, 11.115, 0.0], [0.0, 0.0, 34.686]], "sites_fractional": [["Ga", 0.0349, 0.0169, 0.3994], ["Ga", 0.2219, 0.2562, 0.3953], ["Ga", 0.0238, 0.5179, 0.3952], ["Ga", 0.2409, 0.736, 0.3948], ["Ga", 0.437, 0.9759, 0.4045], ["Ga", 0.8047, 0.3005, 0.4041], ["Ga", 0.5511, 0.5055, 0.4074], ["Ga", 0.7165, 0.7524, 0.3989], ["P", 0.1194, 0.3826, 0.354], ["As", 0.3694, 0.1339, 0.3616], ["P", 0.1293, 0.8761, 0.3577], ["As", 0.3851, 0.6045, 0.3646], ["P", 0.6476, 0.3803, 0.3626], ["As", 0.876, 0.1262, 0.3655], ["P", 0.6002, 0.8829, 0.362], ["As", 0.8722, 0.6403, 0.3627], ["Ga", 0.9978, 0.2447, 0.3198], ["Ga", 0.2485, 0.0037, 0.3193], ["Ga", 0.0041, 0.7542, 0.3198], ["Ga", 0.2514, 0.5027, 0.3192], ["Ga", 0.5119, 0.2535, 0.3224], ["Ga", 0.7397, 0.001, 0.3233], ["Ga", 0.4995, 0.7445, 0.3217], ["Ga", 0.7527, 0.5083, 0.3203], ["P", 0.125, 0.125, 0.2804], ["As", 0.375, 0.375, 0.2804], ["P", 0.125, 0.625, 0.2804], ["As", 0.375, 0.875, 0.2804], ["P", 0.625, 0.125, 0.2804], ["As", 0.875, 0.375, 0.2804], ["P", 0.625, 0.625, 0.2804], ["As", 0.875, 0.875, 0.2804], ["Ga", 0.0044, 0.0, 0.2403], ["Ga", 0.2456, 0.25, 0.2403], ["Ga", 0.0044, 0.5, 0.2403], ["Ga", 0.2456, 0.75, 0.2403], ["Ga", 0.5044, 0.0, 0.2403], ["Ga", 0.7456, 0.25, 0.2403], ["Ga", 0.5044, 0.5, 0.2403], ["Ga", 0.7456, 0.75, 0.2403], ["P", 0.125, 0.375, 0.2003], ["As", 0.375, 0.125, 0.2003], ["P", 0.125, 0.875, 0.2003], ["As", 0.375, 0.625, 0.2003], ["P", 0.625, 0.375, 0.2003], ["As", 0.875, 0.125, 0.2003], ["P", 0.625, 0.875, 0.2003], ["As", 0.875, 0.625, 0.2003], ["Ga", 0.0044, 0.25, 0.1602], ["Ga", 0.2456, 0.0, 0.1602], ["Ga", 0.0044, 0.75, 0.1602], ["Ga", 0.2456, 0.5, 0.1602], ["Ga", 0.5044, 0.25, 0.1602], ["Ga", 0.7456, 0.0, 0.1602], ["Ga", 0.5044, 0.75, 0.1602], ["Ga", 0.7456, 0.5, 0.1602], ["P", 0.125, 0.125, 0.1202], ["As", 0.375, 0.375, 0.1202], ["P", 0.125, 0.625, 0.1202], ["As", 0.375, 0.875, 0.1202], ["P", 0.625, 0.125, 0.1202], ["As", 0.875, 0.375, 0.1202], ["P", 0.625, 0.625, 0.1202], ["As", 0.875, 0.875, 0.1202], ["Ga", 0.0064, 0.9956, 0.0794], ["Ga", 0.2454, 0.2493, 0.0802], ["Ga", 0.0012, 0.4984, 0.0793], ["Ga", 0.2544, 0.7417, 0.0805], ["Ga", 0.5027, 0.002, 0.0795], ["Ga", 0.7493, 0.2484, 0.0789], ["Ga", 0.506, 0.4971, 0.0806], ["Ga", 0.7452, 0.7533, 0.0793], ["P", 0.1159, 0.3608, 0.0404], ["As", 0.3767, 0.1311, 0.0381], ["P", 0.1373, 0.8679, 0.0413], ["As", 0.3729, 0.6076, 0.0389], ["P", 0.6268, 0.3777, 0.0393], ["As", 0.8715, 0.1138, 0.0389], ["P", 0.6181, 0.8764, 0.0389], ["As", 0.8778, 0.6314, 0.0395], ["Ga", 0.0163, 0.2175, 0.9988], ["Ga", 0.2357, 0.0096, 0.0017], ["Ga", 0.0486, 0.7214, 0.0012], ["Ga", 0.2334, 0.4825, 0.0002], ["Ga", 0.5191, 0.2419, 0.998], ["Ga", 0.7239, 0.011, 0.9967], ["Ga", 0.5097, 0.7312, 0.0024], ["Ga", 0.7256, 0.5257, 0.0008], ["O", 0.2726, 0.3822, 0.9589], ["Ca", 0.5561, 0.3195, 0.74], ["O", 0.5634, 0.7897, 0.5224], ["Ca", 0.134, 0.5606, 0.5888], ["O", 0.7976, 0.4837, 0.9557], ["Ca", 0.1464, 0.8172, 0.4791], ["O", 0.1528, 0.2953, 0.6669], ["O", 0.1934, 0.875, 0.8341], ["Si", 0.8701, 0.4774, 0.6248], ["O", 0.1308, 0.6265, 0.4228], ["O", 0.1202, 0.9888, 0.709], ["Si", 0.5816, 0.4664, 0.814], ["O", 0.3542, 0.2872, 0.5827], ["Ca", 0.0097, 0.9438, 0.6533], ["O", 0.9255, 0.4065, 0.4245], ["Ca", 0.5297, 0.202, 0.568], ["O", 0.003, 0.9225, 0.442], ["Ca", 0.6744, 0.3427, 0.6596], ["O", 0.9934, 0.7874, 0.9584], ["Ca", 0.8053, 0.829, 0.7825], ["O", 0.9946, 0.8326, 0.5944], ["Ca", 0.4748, 0.7063, 0.7926], ["Ca", 0.5413, 0.9247, 0.7289], ["Ca", 0.9893, 0.2314, 0.6262], ["Ca", 0.359, 0.3459, 0.6486], ["O", 0.6309, 0.6475, 0.9774], ["O", 0.9838, 0.3967, 0.7939], ["Ca", 0.7001, 0.9907, 0.6415], ["Ca", 0.8881, 0.5584, 0.4753], ["Ca", 0.7191, 0.3009, 0.9431], ["Ca", 0.9188, 0.4424, 0.7324], ["O", 0.9295, 0.6377, 0.8938], ["O", 0.291, 0.4939, 0.5451], ["O", 0.7172, 0.8853, 0.5788], ["O", 0.4685, 0.0704, 0.784], ["O", 0.5785, 0.2551, 0.5065], ["O", 0.4814, 0.84, 0.5892], ["Ca", 0.6075, 0.5936, 0.7094], ["O", 0.9954, 0.2418, 0.7377], ["Si", 0.0706, 0.8766, 0.7346], ["O", 0.9492, 0.2702, 0.9519], ["Ca", 0.2822, 0.6147, 0.7325], ["Ca", 0.482, 0.7725, 0.4636], ["O", 0.7069, 0.4089, 0.8296], ["O", 0.7666, 0.8468, 0.439], ["O", 0.9698, 0.3645, 0.8847], ["Si", 0.82, 0.809, 0.7016], ["O", 0.1234, 0.4837, 0.7162], ["O", 0.3238, 0.8318, 0.8964], ["O", 0.6112, 0.1388, 0.7036], ["Ca", 0.5421, 0.6718, 0.905], ["O", 0.8746, 0.0906, 0.6545], ["O", 0.6295, 0.0498, 0.8408], ["O", 0.7823, 0.6947, 0.7274], ["Si", 0.1325, 0.8626, 0.5804], ["O", 0.4636, 0.73, 0.7256], ["O", 0.9752, 0.1563, 0.5629], ["O", 0.2893, 0.613, 0.7991], ["Ca", 0.4028, 0.2352, 0.4679], ["O", 0.1176, 0.5831, 0.9816], ["Si", 0.3978, 0.8841, 0.9344], ["Ca", 0.7024, 0.9709, 0.8974], ["O", 0.1657, 0.7708, 0.7419], ["O", 0.5091, 0.4255, 0.686], ["O", 0.8289, 0.3452, 0.6096], ["Si", 0.2571, 0.354, 0.5545], ["O", 0.5652, 0.0236, 0.5432], ["O", 0.3102, 0.9854, 0.9543], ["Si", 0.6557, 0.3469, 0.4788], ["O", 0.0458, 0.131, 0.895], ["O", 0.3106, 0.7007, 0.4906], ["Ca", 0.2368, 0.1579, 0.9204], ["Ca", 0.3885, 0.6892, 0.5486], ["Ca", 0.9269, 0.3614, 0.5473], ["O", 0.1224, 0.1426, 0.4202], ["Ca", 0.0749, 0.2844, 0.4664], ["O", 0.2476, 0.264, 0.5162], ["O", 0.6439, 0.1477, 0.9799], ["O", 0.9218, 0.8874, 0.8731], ["O", 0.8891, 0.7006, 0.8245], ["Ca", 0.1188, 0.7235, 0.8038], ["O", 0.5884, 0.5192, 0.7702], ["O", 0.1164, 0.101, 0.9777], ["O", 0.5456, 0.191, 0.6333], ["O", 0.3373, 0.3121, 0.8898], ["O", 0.5329, 0.5763, 0.8418], ["Si", 0.8713, 0.7486, 0.8692], ["O", 0.9207, 0.1654, 0.8064], ["Ca", 0.6547, 0.0644, 0.4819], ["Si", 0.0166, 0.2561, 0.7847], ["O", 0.0392, 0.4543, 0.4992], ["O", 0.7525, 0.4283, 0.5015], ["O", 0.3776, 0.1847, 0.691], ["Si", 0.3849, 0.3884, 0.9277], ["O", 0.6152, 0.647, 0.4258], ["O", 0.7583, 0.5467, 0.6435], ["O", 0.4137, 0.765, 0.9608], ["Ca", 0.889, 0.4931, 0.8419], ["O", 0.4898, 0.9812, 0.6654], ["Ca", 0.3459, 0.4925, 0.8487], ["O", 0.793, 0.9416, 0.955], ["O", 0.7528, 0.3394, 0.718], ["O", 0.9798, 0.4508, 0.6566], ["Ca", 0.8064, 0.7305, 0.9499], ["O", 0.9277, 0.5493, 0.5882], ["O", 0.0007, 0.9038, 0.7749], ["O", 0.416, 0.5206, 0.9123], ["O", 0.2968, 0.0572, 0.8669], ["O", 0.1271, 0.9233, 0.5375], ["O", 0.7316, 0.7585, 0.8864], ["O", 0.2553, 0.3443, 0.4393], ["O", 0.4765, 0.36, 0.8118], ["O", 0.5268, 0.9276, 0.9204], ["Ca", 0.353, 0.8715, 0.6345], ["Si", 0.8829, 0.8754, 0.4659], ["Ca", 0.8983, 0.9746, 0.5522], ["Ca", 0.1855, 0.1762, 0.7212], ["O", 0.8106, 0.186, 0.8963], ["Ca", 0.8138, 0.7198, 0.602], ["Si", 0.3097, 0.9154, 0.8576], ["O", 0.2178, 0.513, 0.646], ["O", 0.7917, 0.8164, 0.6561], ["O", 0.3333, 0.8511, 0.4226], ["O", 0.2232, 0.7491, 0.5853], ["Ca", 0.168, 0.1186, 0.5592], ["O", 0.5456, 0.4125, 0.4534], ["O", 0.9685, 0.8198, 0.7035], ["Si", 0.9486, 0.2354, 0.9046], ["Ca", 0.748, 0.2121, 0.8346], ["Si", 0.4988, 0.1264, 0.6737], ["Ca", 0.2277, 0.5196, 0.4775], ["Si", 0.5385, 0.979, 0.8127], ["O", 0.9368, 0.7589, 0.4887], ["O", 0.7278, 0.2521, 0.4495], ["Si", 0.5824, 0.8849, 0.5578], ["O", 0.1269, 0.3511, 0.5769], ["O", 0.1812, 0.9695, 0.6102], ["O", 0.5002, 0.322, 0.9499], ["Si", 0.1235, 0.4385, 0.6725], ["O", 0.7596, 0.9291, 0.721], ["O", 0.6095, 0.8742, 0.7885], ["O", 0.8373, 0.9846, 0.4932], ["Ca", 0.3494, 0.1994, 0.8241], ["Ca", 0.0484, 0.0216, 0.8331], ["O", 0.1555, 0.2081, 0.7931], ["Ca", 0.9875, 0.9649, 0.9354], ["O", 0.4825, 0.0404, 0.4504], ["Ca", 0.9912, 0.4965, 0.9363], ["Ca", 0.8246, 0.1414, 0.7181], ["O", 0.4363, 0.8899, 0.8338]]}, "definitions": "The barrier for holes is the channel's valence edge less the insulator's, and that for electrons is the insulator's conduction edge less the channel's. By our own rule, the glass's valence edge passes over one filled level for every 20 anions, which in oxides usually puts it 0.2 to 0.7 eV under the highest, and with nitrogen can put it further. Its conduction edge passes over up to as many empty levels that are spread over fewer than ten atoms.", "run_times": ["r²SCAN and HSE06 on the channel's crystal in our DFT code (8 atoms): 49 s on 16 vCPUs (AMD EPYC).", "melt, quench and vibrations of the glass with PET-MAD, 6 runs (115 atoms): 1,193 to 2,113 s each on 4 vCPUs (Intel Xeon).", "r²SCAN relaxation of the glass in our DFT code, 6 runs (115 atoms): 186 to 749 s each on 16 vCPUs (AMD EPYC).", "levels of the glass in our DFT code, once with HSE06 and twice with dielectric-dependent PBE0, 6 runs (115 atoms): 310 to 515 s each on 16 vCPUs (AMD EPYC).", "melt and quench of the insulator on the channel with PET-MAD, 10 runs (238 atoms): 510 to 1,295 s each on 16 vCPUs (AMD EPYC, Intel Xeon).", "r²SCAN relaxation of the stack in our DFT code, 10 runs (238 atoms): 265 to 829 s each on 16 vCPUs (AMD EPYC, Intel Xeon)."]}